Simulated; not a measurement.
{"subject": "Diffusion of one Rh adatom on Rh(111) with Pt in a quarter of its top layer", "series": ["Rh adatoms on Rh(111), with a solute in a quarter of its top layer, in which the solute changes"], "substrate": "The cell has Pt₄Rh₆₀ and one adatom, in 10.69 × 10.69 Å at 60°, and is 22.1 Å high. It was cut from the fcc crystal (a = 3.780 Å in PBEsol), with close-packed rows along x, and its lowest 32 atoms are held. The added element's arrangement is a chosen model, p(2×2), and wasn't compared with others, such as mixed, clustered or misfitted ones. The clean slab was relaxed in each semilocal method, also from one random shake, which found nothing lower by over 0.02 eV. No other reconstruction was tried, whatever the real face does.", "method": {"PBEsol": "Plane-wave PAW in the DFT code, with a cutoff of 420 eV (the middle of a smooth one), 3 × 3 k-points centred on Γ, Gaussian smearing of 0.15 eV extrapolated to zero, and a dipole correction. Spin is collinear, with a free moment. Each site and saddle is converged to 0.03 eV/Å on DFT's own forces, and each saddle's DFT curvature along its path is negative or nearly zero, unless a doubt says otherwise. Forces had an SCF tolerance of 1e-6 eV an atom, which is looser than the default. Each energy had the default, and the program's search for lower electronic states. In a magnetic slab that search keeps the order of the slab's moments.", "r²SCAN+rVV10": "Converged in the same way at its own lattice constant (+0.2%), with a cutoff of 570 eV. Its points began at PBEsol's, and it had no search of its own for other sites or paths.", "RPBE": "Converged in the same way at its own lattice constant (+1.9%), with a cutoff of 420 eV. Its points began at PBEsol's, and it had no search of its own for other sites or paths.", "search": "The learned potential PET-MAD-S v1.6.0, corrected to this case's 15 PBEsol points, proposed the structures. From 9 unlike places it found 4 sites and traced 2 paths between sites, and 6 exchanges with one surface atom, of which DFT followed the lowest if it came within about 0.6 eV of the hops. Every energy here is DFT's, but which sites a saddle joins, and the stability of each point in other directions, rest on that corrected potential. An exchange that DFT didn't follow can still end far below the adatom's lowest site.", "left_out": "The energies have no zero-point or thermal part, and no spin–orbit coupling. The cell is neutral, and the surface has no defects but those named."}, "known_errors": ["No measurement on a strained, capped, alloyed or partly covered metal was compared. Against 87 measured barriers on flat faces, mostly of metals, r²SCAN+rVV10's median error is 26% (0.08 eV), more often too high than too low, which misses our mark of 20%. Between cases that share an adatom or a substrate and differ by over 0.1 eV, it has the right order in 169 of 186 pairs, with a mean error of 47% of the mean difference. The measurements have errors too, and those of different laboratories sometimes differ severalfold. On the 67 that all three have, the median errors are 25% in r²SCAN+rVV10, 26% in PBEsol and 19% in RPBE.", "Against 26 measured adsorption energies of metal atoms, nearly all on metals, r²SCAN+rVV10's median error is 26% (0.53 eV; always guessing the measured median gives 15%), and it binds too strongly in 21. That misses our mark of 10%.", "A harder search from other starts, begun on another potential, was made for 24 random cases of this sort. It changed none of 31 barriers by over 0.03 eV, and 2 more had a value in only one of the searches. Rearranged structures are only met by chance, and it met one over 0.1 eV below the usual search's lowest in 1 of those cases. In one its lowest site was 1.6 eV (20%) higher.", "In 15 random cases on flat metals, two more layers with a finer k-mesh and more vacuum changed barriers by a mean of 0.01 eV (2% of their mean size) and at most 0.03 eV, and adsorption energies by a mean of 0.04 eV (1% or less of their mean size) and at most 0.14 eV. In 1 case the larger cell gave no barrier. In one more the two cells' lowest sites were unlike structures, 2.8 eV apart.", "In 11 random cases on flat metals, a wider cell changed barriers by a mean of 0.01 eV (3% of their mean size) and at most 0.07 eV, and adsorption energies by a mean of 0.04 eV (1% of their mean size) and at most 0.11 eV. In one more the two cells' lowest sites were unlike structures, 1.1 eV apart."], "meanings": "An adsorption energy is from the clean slab and the free atom, and is negative where the atom binds. A barrier for hopping is the highest saddle on the lowest route that was found from the adatom's lowest site to a copy of it, less that site's energy. A structure counts as rearranged, and not as a site, if an atom of the slab has left its place, or if the adatom lies over 2 Å below where it would touch the slab from above (by covalent radii).", "doubts": ["Some of these results are doubtful; see the notes after them."], "energies_eV": {"barrier for hopping, in the easiest direction": {"PBEsol": 0.222, "r²SCAN+rVV10": 0.227, "RPBE": 0.182}, "adsorption energy": {"PBEsol": -4.88, "r²SCAN+rVV10": -4.095, "RPBE": -3.562}}, "agreement_between_methods": ["The barrier for hopping spans 0.045 eV among these 3 methods, or 21% of their mean size.", "The adsorption energy spans 1.318 eV among these 3 methods, or 32% of their mean size.", "They agree on the sign of each energy that more than one of them gives."], "rates_per_second": {"about": "At 25, 100, 250 and 400 °C, for crossing one copy of that saddle from the site that its barrier counts from, by transition-state theory with no tunnelling or recrossing. Every method takes PBEsol's prefactors, which treat the adatom alone, on a held slab, as a quantum harmonic oscillator. The prefactors haven't been checked against measurements, and an error of 0.1 eV in a barrier changes a rate 49-fold at 25 °C and 5.6-fold at 400 °C.", "hopping, in the easiest direction": {"prefactor": "1.9e12, 1.9e12, 2.0e12, 2.0e12 (from vibrations of 2.7, 2.7 and 5.8 THz at the site, and 3.6 and 6.0 THz across the saddle)", "PBEsol": "3.4e8, 2.0e9, 1.4e10, 4.2e10", "r²SCAN+rVV10": "2.8e8, 1.7e9, 1.3e10, 3.9e10", "RPBE": "1.6e9, 6.8e9, 3.4e10, 8.5e10", "fastest_over_slowest": "5.8, 4.1, 2.7, 2.2"}}, "routes_in_PBEsol": {"barrier for hopping, in the easiest direction": "Routes of this height span the whole plane. On the corrected potential one of them has 4 moves, of 1.4, 1.7, 1.7 and 1.4 Å, and advances by (2.7, -4.6) Å."}, "sites_and_saddles_in_PBEsol": {"lowest site": {"place": "an hcp hollow (above an atom of the second layer)", "nearest_neighbours_A": "3 Rh at 2.44", "height_over_the_clean_slab's_outermost_atom_A": 1.81, "most_displaced_atom_of_the_slab": "Rh, by 0.08 Å", "adatom's_Bader_charge_e": 0.06, "adatom's_Hirshfeld_moment_muB": 0.0, "change_in_the_work_function_eV": -0.47, "atoms_around_the_adatom_A": "Rh 0.00 0.00 0.00; Rh 0.00 -1.61 -1.83; Rh -1.40 0.81 -1.83; Rh 1.40 0.81 -1.83; Pt -2.68 -1.55 -1.79; Pt 0.00 3.10 -1.79; Pt 2.68 -1.55 -1.79; Rh 0.00 0.00 -4.03"}, "saddle of the hop": {"energy_over_the_lowest_site_eV": 0.222, "place": "a bridge", "nearest_neighbours_A": "1 Rh at 2.37, 1 Pt at 2.46", "height_over_the_clean_slab's_outermost_atom_A": 1.9, "most_displaced_atom_of_the_slab": "Pt, by 0.09 Å", "adatom's_Bader_charge_e": 0.07, "adatom's_Hirshfeld_moment_muB": 0.0, "change_in_the_work_function_eV": -0.49, "adatom's_rough_share_of_the_motion_along_the_path": 0.96, "atoms_around_the_adatom_A": "Rh 0.00 0.00 0.00; Rh -0.68 1.11 -1.98; Pt 0.76 -1.35 -1.91; Rh 2.01 1.02 -1.90; Rh -1.91 -1.24 -1.90; Rh 0.72 3.38 -1.96; Rh -3.31 1.05 -1.95; Rh 3.42 -1.28 -1.96; Rh -0.62 -3.61 -1.95"}, "other site 1": {"energy_over_the_lowest_site_eV": -0.006, "place": "an fcc hollow (above no atom of the second layer)", "nearest_neighbours_A": "3 Rh at 2.46", "height_over_the_clean_slab's_outermost_atom_A": 1.87, "most_displaced_atom_of_the_slab": "Rh, by 0.06 Å", "adatom's_Bader_charge_e": 0.06, "adatom's_Hirshfeld_moment_muB": 0.0, "change_in_the_work_function_eV": -0.48, "atoms_around_the_adatom_A": "Rh 0.00 0.00 0.00; Rh 1.36 -0.79 -1.89; Rh 0.00 1.58 -1.89; Rh -1.37 -0.79 -1.89; Pt 2.68 1.55 -1.86; Pt -2.68 1.55 -1.86; Pt 0.00 -3.10 -1.86"}}, "clean_surface": {"work_function_eV": {"PBEsol": 5.4, "r²SCAN+rVV10": 5.33, "RPBE": 5.08}, "top_layer's_d_band_centre_from_the_Fermi_level_eV": {"PBEsol": {"Pt": -2.65, "Rh": -1.85}}, "largest_Hirshfeld_moment_of_an_atom_muB": {"PBEsol": 0.0, "r²SCAN+rVV10": 0.59, "RPBE": 0.0}}, "free_atom": {"moment_muB": {"PBEsol": 3.0, "r²SCAN+rVV10": 3.0, "RPBE": 3.0}}, "notes_on_the_results": {"doubts": ["The methods give the adatom unlike spins at its lowest site, with 0.0 μB in PBEsol, 1.3 μB in r²SCAN+rVV10 and 0.5 μB in RPBE.", "The clean slab is magnetic in r²SCAN+rVV10 (up to 0.59 μB on an atom), but not in PBEsol and RPBE. That magnetism may be an error of the functional, which its values then carry."]}, "run_times": ["r²SCAN+rVV10 relaxation of a bulk metal in the DFT code (1 atoms): 9 s on 8 vCPUs (AMD EPYC).", "r²SCAN+rVV10 relaxation of a clean slab (64 atoms): 2,649 s on 16 vCPUs (AMD EPYC).", "PBEsol relaxation of a bulk metal in the DFT code (1 atoms): 8 s on 8 vCPUs (AMD EPYC).", "PBEsol relaxation of a clean slab, 2 runs (64 atoms): 35 to 204 s each on 16 vCPUs (AMD EPYC).", "search for sites and paths on the learned potential PET-MAD-S v1.6.0 (65 atoms): 539 s on 8 vCPUs (AMD EPYC).", "PBEsol single points that steer the search in the DFT code, 3 runs (65 atoms): 107 to 122 s each on 16 vCPUs (AMD EPYC).", "search for sites and paths on the learned potential PET-MAD-S v1.6.0, corrected to the DFT points so far, 3 runs (65 atoms): 60 to 331 s each on 8 vCPUs (AMD EPYC).", "PBEsol points that settle a minimum, and its search for lower states, in the DFT code, 2 runs (65 atoms): 389 to 397 s each on 16 vCPUs (AMD EPYC, Intel Xeon).", "PBEsol points that settle a saddle, and its search for lower states, in the DFT code, 2 runs (65 atoms): 557 to 614 s each on 16 vCPUs (AMD EPYC).", "PBEsol single point of a clean slab, with the search for lower states, in the DFT code (64 atoms): 300 s on 16 vCPUs (AMD EPYC).", "PBEsol states of a free atom in the DFT code (1 atoms): 15 s on 8 vCPUs (AMD EPYC).", "PBEsol single points for the adatom's vibrations in the DFT code, 2 runs (65 atoms): 277 to 499 s each on 16 vCPUs (Intel Xeon).", "r²SCAN+rVV10 single point of a clean slab, with the search for lower states, in the DFT code (64 atoms): 446 s on 16 vCPUs (AMD EPYC).", "r²SCAN+rVV10 states of a free atom in the DFT code (1 atoms): 56 s on 8 vCPUs (AMD EPYC).", "r²SCAN+rVV10 points that settle a minimum, and its search for lower states, in the DFT code, 2 runs (65 atoms): 586 to 1,939 s each on 16 vCPUs (AMD EPYC, Intel Xeon).", "r²SCAN+rVV10 points that settle a saddle, and its search for lower states, in the DFT code, 2 runs (65 atoms): 590 to 1,602 s each on 16 vCPUs (AMD EPYC, Intel Xeon).", "RPBE relaxation of a bulk metal in the DFT code (1 atoms): 8 s on 8 vCPUs (AMD EPYC).", "RPBE relaxation of a clean slab, 2 runs (64 atoms): 42 to 732 s each on 16 vCPUs (AMD EPYC, Intel Xeon).", "RPBE single point of a clean slab, with the search for lower states, in the DFT code (64 atoms): 458 s on 16 vCPUs (Intel Xeon).", "RPBE states of a free atom in the DFT code (1 atoms): 13 s on 8 vCPUs (AMD EPYC).", "RPBE points that settle a minimum, and its search for lower states, in the DFT code, 2 runs (65 atoms): 245 to 367 s each on 16 vCPUs (AMD EPYC).", "RPBE points that settle a saddle, and its search for lower states, in the DFT code, 2 runs (65 atoms): 266 to 442 s each on 16 vCPUs (AMD EPYC, Intel Xeon)."]}